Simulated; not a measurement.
{"formula": "MnGa2Se2S2", "space_group": "P1", "property": "phonon spectrum", "method": {"name": "harmonic phonons by finite displacements in r²SCAN", "program": "The DFT code for the forces and phonopy 4.13 for the dynamical matrices, with our own scripts for the force constants, their interpolation and the sums", "known_error": "In our tests of r²SCAN on magnetic insulators, mostly with a U, the highest optical frequency at Γ, without any longitudinal shift, was typically 1% from the measured one and at worst 35% (17 crystals), and the entropy, which lacks the spins' part, up to 22% too low (4). Those tests had phonopy's usual interpolation, and not this one, which hasn't been tested against measurement. It's least sure for the softest sound waves, which it can make too stiff or too soft, and so for the displacements, above all in layers, chains or molecules."}, "notes": ["The force constants are from frozen waves at 8 distinct wavevectors, on a superlattice that is at least 11 Å across.", "The LO–TO splitting is from Born charges and ε∞ found by perturbation theory with PBEsol+U, on the crystal as relaxed in PBEsol+U, with a U of 3.9 eV on Mn, so the longitudinal modes and the highest frequency are less sure than the rest.", "The optical frequencies at Γ are without the shift of the longitudinal modes.", "The sums over the modes are given whether or not the crystal survives to each temperature, and leave out anharmonicity, thermal expansion and the spins' part.", "An instability between the calculated wavevectors could be missed, as could a weak one to a uniform strain.", "The Debye temperature is that of a Debye spectrum with the same mean frequency, and can lie far from the usual one, which rests on the sound waves.", "Wavevectors q are in the reciprocal axes of the conventional cell.", "The remaining notes are on the crystal's structure and ground state.", "r²SCAN can choose the wrong magnetic order, or give one to a crystal that really has none."], "caution": "The crystal's structure or ground state is in some doubt; see the notes after the results.", "values": {"has_imaginary_modes": false, "highest_frequency_cm-1": 367, "optical_frequencies_at_gamma_cm-1": [86, 88, 104, 116, 118, 146, 170, 205, 216, 227, 236, 247, 249, 264, 310, 327, 337, 342], "highest_longitudinal_frequency_at_gamma_cm-1": 367, "frequencies_at_zone_boundary_cm-1": {"q = (1/2, 0, 1/2)": [44, 63, 77, 84, 96, 105, 111, 116, 138, 171, 191, 215, 224, 236, 248, 255, 266, 321, 333, 343, 358], "q = (0, 1/2, 1/2)": [44, 62, 85, 87, 92, 98, 108, 124, 135, 171, 197, 211, 216, 236, 244, 261, 269, 323, 331, 344, 358], "q = (1/2, 0, 0)": [50, 64, 78, 89, 91, 94, 108, 121, 143, 168, 191, 209, 223, 242, 246, 258, 277, 312, 337, 345, 351], "q = (1/2, 1/2, 0)": [51, 61, 68, 74, 75, 91, 103, 121, 146, 188, 209, 216, 220, 238, 246, 256, 269, 311, 334, 338, 351], "q = (0, 1/2, 0)": [51, 65, 71, 84, 89, 106, 110, 115, 143, 169, 194, 214, 224, 238, 245, 264, 268, 325, 332, 339, 351], "q = (1/2, 1/2, 1/2)": [51, 60, 68, 74, 75, 90, 103, 123, 146, 187, 208, 215, 220, 242, 251, 256, 260, 319, 327, 342, 347], "q = (0, 0, 1/2)": [67, 68, 78, 79, 88, 93, 95, 112, 124, 167, 211, 217, 219, 242, 249, 263, 275, 322, 326, 348, 352]}, "dispersion_cm-1": {"(ζ, 0, 0)": {"ζ = 0": [0, 0, 0, 86, 89, 104, 116, 119, 147, 170, 205, 217, 227, 239, 249, 255, 272, 311, 337, 342, 351], "ζ = 1/8*": [18, 24, 33, 85, 92, 101, 115, 117, 148, 169, 204, 215, 228, 240, 249, 255, 273, 311, 337, 342, 351], "ζ = 1/4*": [34, 45, 61, 82, 96, 97, 110, 116, 147, 168, 200, 212, 226, 241, 249, 255, 274, 312, 337, 343, 351], "ζ = 3/8*": [45, 59, 77, 80, 94, 98, 108, 117, 145, 168, 195, 210, 224, 242, 247, 257, 276, 312, 337, 344, 351], "ζ = 1/2": [50, 64, 78, 89, 91, 94, 108, 121, 143, 168, 191, 209, 223, 242, 246, 258, 277, 312, 337, 345, 351]}, "(0, ζ, 0)": {"ζ = 0": [0, 0, 0, 87, 88, 104, 116, 119, 149, 170, 208, 216, 228, 243, 247, 255, 268, 323, 331, 339, 346], "ζ = 1/8*": [19, 23, 32, 86, 89, 103, 114, 119, 147, 170, 207, 215, 228, 242, 247, 256, 268, 323, 331, 339, 347], "ζ = 1/4*": [35, 44, 59, 81, 90, 104, 109, 118, 145, 171, 203, 213, 227, 241, 247, 260, 268, 324, 332, 339, 349], "ζ = 3/8*": [47, 59, 73, 79, 90, 105, 110, 116, 143, 169, 197, 214, 225, 239, 246, 263, 267, 324, 332, 339, 350], "ζ = 1/2": [51, 65, 71, 84, 89, 106, 110, 115, 143, 169, 194, 214, 224, 238, 245, 264, 268, 325, 332, 339, 351]}, "(0, 0, ζ)": {"ζ = 0": [0, 0, 0, 86, 88, 104, 117, 119, 152, 170, 205, 218, 227, 243, 248, 250, 273, 311, 328, 342, 358], "ζ = 1/8*": [21, 21, 31, 86, 88, 102, 114, 116, 149, 171, 206, 217, 227, 242, 249, 252, 273, 313, 329, 342, 358], "ζ = 1/4*": [41, 41, 60, 85, 87, 98, 106, 110, 142, 171, 210, 214, 225, 241, 249, 257, 274, 316, 329, 344, 356], "ζ = 3/8*": [58, 58, 79, 83, 87, 93, 98, 106, 133, 169, 212, 214, 222, 242, 249, 261, 275, 320, 328, 346, 353], "ζ = 1/2": [67, 68, 78, 79, 88, 93, 95, 112, 124, 167, 211, 217, 219, 242, 249, 263, 275, 322, 326, 348, 352]}}, "density_of_states": {"bin_width_cm-1": 20, "percent_of_modes": [0, 1, 6, 9, 12, 10, 2, 4, 4, 2, 9, 7, 11, 5, 0, 3, 8, 8, 0]}, "mean_frequency_cm-1": 189, "mean_frequency_by_element_cm-1": {"Mn": 162, "Ga": 178, "Se": 151, "S": 253}, "debye_temperature_of_the_mean_frequency_K": 364, "widest_gap_cm-1": 32, "branch_groups": [{"branches": 9, "range_cm-1": [0, 152], "kinetic_energy_percent": {"Se": 34, "Ga": 34, "Mn": 16, "S": 16}}, {"branches": 8, "range_cm-1": [167, 278], "kinetic_energy_percent": {"Se": 36, "Ga": 27, "S": 19, "Mn": 18}}, {"branches": 4, "range_cm-1": [310, 367], "kinetic_energy_percent": {"S": 77, "Ga": 20}}], "zero_point_energy_meV_per_atom": 35.2, "vibrational_free_energy_meV_per_atom": {"50 K": 35, "100 K": 31, "200 K": 12, "298 K": -17, "600 K": -147, "1000 K": -378}, "vibrational_entropy_J_per_K_mol_atoms": {"50 K": 3.9, "100 K": 11.2, "200 K": 23.6, "298 K": 32.4, "600 K": 49.1, "1000 K": 61.7}, "isochoric_heat_capacity_J_per_K_mol_atoms": {"50 K": 7.1, "100 K": 14.3, "200 K": 20.9, "298 K": 22.9, "600 K": 24.4, "1000 K": 24.7}, "isochoric_specific_heat_at_298_K_J_per_g_K": 0.385, "mean_on_site_force_constant_N_per_m": {"Mn": 105, "Ga": 167, "Se": 133, "S": 140}, "rms_displacement_along_one_axis_at_298_K_Å": {"Mn": 0.115, "Ga": 0.104, "Se": 0.105, "S": 0.107}, "rms_displacement_along_one_axis_at_0_K_Å": {"Mn": 0.051, "Ga": 0.045, "Se": 0.044, "S": 0.053}, "rms_displacement_by_axis_at_298_K_Å": {"Mn": {"a": 0.11, "b": 0.11, "c": 0.119}, "Ga": {"a": 0.106, "b": 0.105, "c": 0.1}, "Se": {"a": 0.106, "b": 0.103, "c": 0.109}, "S": {"a": 0.105, "b": 0.107, "c": 0.099}}}, "structure": {"cell": {"a": 5.564, "b": 5.599, "c": 6.543, "alpha": 114.47, "beta": 114.74, "gamma": 90.1}, "sites": [["Mn", "1a", 0, 0, 0], ["Ga", "1a", 0.259, 0.7622, 0.4985], ["Ga", "1a", 0.4981, 0.5199, 0.9971], ["Se", "1a", 0.1149, 0.1455, 0.726], ["Se", "1a", 0.8683, 0.4003, 0.2699], ["S", "1a", 0.387, 0.8766, 0.2546], ["S", "1a", 0.6096, 0.6309, 0.7425]], "relaxed_in": "r²SCAN", "starting_structure": "a calculated one from the Open Quantum Materials Database"}, "ground_state": {"method": "r²SCAN", "program": "dft", "energy_above_hull_meV_per_atom": 5, "magnetic_order": "antiferromagnetic"}, "notes_on_the_results": {"notes": ["For the interpolation, each force constant, apart from the dipoles' part, which is summed by Ewald's method, is shared among its pair's periodic images, with weights that fall as the seventh power of their distance, and the shares are then adjusted to meet Born and Huang's conditions of rotational invariance and zero stress. That leaves the modes at the superlattice's own wavevectors as they were calculated.", "The zone's boundary is listed only where a wave doubles the cell. The softest mode there has 43% of its kinetic energy on Se, 35% on Ga and 13% on Mn.", "The forces are those of its calculated antiferromagnetic order at 0 K.", "The dispersion's lines are in the reciprocal axes of the conventional cell, and run from Γ up to the wave that doubles the primitive cell. A point with * is interpolated, which is least sure for the lowest branches, and can make a real mode imaginary, or an imaginary one real. At ζ = 0 the longitudinal modes have their shift for that direction.", "The remaining notes are on the crystal's structure and ground state.", "Without a U, the gap in r²SCAN of a compound with moments on an open d shell can be several times too narrow."]}, "run_times": {"this_property": ["r²SCAN single point, 190 runs (spin-polarised): from 18 s (14 atoms, 96 k-points) to 63 s (28 atoms, 48 k-points) on 16 vCPUs, summing to 1.8 h.", "PBEsol+U single point (14 atoms, 32 k-points, spin-polarised): 25 s on 4 vCPUs (AMD EPYC).", "PBEsol+U single point (14 atoms, 140 k-points, spin-polarised): 14 s on 16 vCPUs (AMD EPYC).", "PBEsol+U relaxation (14 atoms, 32 k-points, spin-polarised, 6 steps): 17 s on 16 vCPUs (AMD EPYC).", "PBEsol+U single point with band energies, 2 runs (14 atoms, 140 k-points, spin-polarised): 27 s (bands at 29 k-points) and 52 s (bands at 130 k-points) on 16 vCPUs (AMD EPYC).", "PBEsol+U DFPT permittivity and Born charges with their ground state (14 atoms, 60 k-points, further k-points of its own for the field's response, spin-polarised): 2.5 min on 16 vCPUs (AMD EPYC).", "phonopy, phonon spectrum and thermal properties from given force constants (7 atoms): 3 s on 4 vCPUs (AMD EPYC).", "phonopy, phonon spectrum and thermal properties from given force constants (7 atoms): 15 s on 1 vCPU (Intel Xeon).", "phonopy, phonon density of states from given force constants (7 atoms): 6 s on 1 vCPU (Intel Xeon).", "phonopy, phonon dispersion from given force constants (7 atoms): 1 s on 1 vCPU (Intel Xeon).", "Together these used 31 vCPU-hours."]}}